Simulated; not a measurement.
{"formula": "C8H24N7Ta", "space_group": "C2/m", "property": "effective masses", "method": {"name": "r²SCAN+rVV10 without spin–orbit coupling or phonons, as the bare bands' conductivity masses, averaged over each edge's carriers at 300 K", "program": "The DFT code and BoltzTraP2 26.3.1"}, "notes": ["A carrier's mass is the harmonic mean over directions.", "The distance to the next band is the least at one k-point, among the states within 0.1 eV of the edge.", "A density-of-states mass gives the effective density of states at 300 K, and can lie under the conductivity mass where a band isn't parabolic.", "Values are capped at 50 mₑ. A heavier mass is only rough, and the interpolation's noise can make it far too light.", "Coordinates of k are in the reciprocal axes of the conventional cell.", "The remaining notes are on the crystal's structure and ground state.", "r²SCAN makes azides too stable beside N₂. So an azide can seem stable though the real one would release energy by giving off N₂.", "In a crystal of molecules, the gap in r²SCAN+rVV10 was typically 35 to 45% narrower than by G₀W₀ in our tests."], "structure": {"cell": {"a": 10.771, "b": 11.922, "c": 11.049, "beta": 109.25}, "sites": [["Ta", "4i", 0.2453, 0, 0.2115], ["C", "4i", 0.012, 0, 0.327], ["C", "4i", 0.2292, 0, 0.4773], ["C", "8j", 0.0142, 0.3428, 0.7233], ["C", "8j", 0.1891, 0.2746, 0.6561], ["C", "8j", 0.1951, 0.4, 0.0213], ["N", "4g", 0, 0.1197, 0], ["N", "4i", 0.1501, 0, 0.3424], ["N", "4i", 0.3021, 0, 0.0525], ["N", "8j", 0.0837, 0.122, 0.0996], ["N", "8j", 0.1434, 0.3671, 0.7158], ["H", "4i", 0.0471, 0, 0.7743], ["H", "4i", 0.334, 0, 0.4895], ["H", "8j", 0.0166, 0.408, 0.2236], ["H", "8j", 0.0152, 0.0741, 0.6279], ["H", "8j", 0.0125, 0.2621, 0.7708], ["H", "8j", 0.0589, 0.3379, 0.3731], ["H", "8j", 0.1125, 0.4027, 0.0588], ["H", "8j", 0.1144, 0.2512, 0.5647], ["H", "8j", 0.1852, 0.3251, 0.9625], ["H", "8j", 0.2087, 0.1999, 0.7177], ["H", "8j", 0.2084, 0.0741, 0.5268], ["H", "8j", 0.2146, 0.109, 0.8955], ["H", "8j", 0.2204, 0.2032, 0.3617]], "relaxed_in": "r²SCAN+rVV10", "starting_structure": "a measured one from the Crystallography Open Database"}, "values": {"electron_mass_mₑ": 38, "electron_masses_by_direction_mₑ": {"at 17° from the normal to the ab plane": 17, "along b": "over 50", "at 17° from a": "over 50"}, "electron_density_of_states_mass_mₑ": 14, "effective_density_of_conduction_states_at_300_K_per_cm3": 1.4e+21, "conduction_bottom_at": "zone-boundary point k = (1, 0, −0.5)", "distance_to_the_next_conduction_band_eV": 0.45, "hole_mass_mₑ": 13, "hole_masses_by_direction_mₑ": {"along a": 8.0, "along b": 16, "normal to the ab plane": 20}, "hole_density_of_states_mass_mₑ": 7.5, "effective_density_of_valence_states_at_300_K_per_cm3": 5.2e+20, "valence_top_at": "Γ", "distance_to_the_next_valence_band_eV": 0.0}, "ground_state": {"method": "r²SCAN+rVV10", "program": "dft", "energy_above_hull_meV_per_atom": 200, "magnetic_order": "none"}, "notes_on_the_results": {"notes": ["Electrons, whose edge lies at the zone-boundary point k = (1, 0, −0.5): 17.1 mₑ at 17° from the normal to the ab plane, 81 along b and 140 at 17° from a, with a harmonic mean of 38.4. Their density-of-states mass, with all bands and valleys, is 14.4 mₑ. At the edge's own wavevector, the next band lies 0.61 eV higher. Among the states within 0.1 eV of the edge, that vertical distance falls to about 0.45 eV."], "on_the_method": {"known_error": "We have no test on crystals of molecules or on bands as narrow as its electrons' and holes', whose masses depend strongly on the functional, and whose real carriers often hop as small polarons."}}, "run_times": {"this_property": ["r²SCAN+rVV10 single point with band energies, 5 runs (80 atoms, 18 k-points): from 11 s (bands at 1 k-point) to 1.7 min (bands at 320 k-points) on 16 vCPUs (Intel Xeon), summing to 4.2 min.", "BoltzTraP2, band interpolation and Boltzmann transport (80 atoms, 4 bands, 108 irreducible k-points): 2 s on 4 vCPUs (AMD EPYC).", "Together these used 67 vCPU-minutes."]}}